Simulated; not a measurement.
{"formula": "Ti5Rh4Au", "space_group": "Pmmm", "property": "orbital make-up of the electronic states", "method": {"name": "r²SCAN, with Löwdin's projections of the states", "program": "our DFT code", "known_error": "In our tests on 61 crystals, our DFT code and VASP agreed within 0.05 eV on a centre and 1 point on a share nine times in ten, but another choice of orbitals often changes a share by 10 to 60% of itself, and typically moves a centre by 0.1 eV, or by 0.3 for an early metal's d and 0.7 for a metal's p."}, "notes": ["Our DFT code projects the states on free atoms' orbitals, made orthogonal by Löwdin's method, and our own script averages over energy, so counts and shares are approximate.", "A shell's centre is the mean energy of the middle 80% of its filled states, over all its element's atoms, and its marks are the means around their 10% and 90% points. Its count includes its share of the bonds, so a formally empty shell has one too.", "Energies are from the Fermi level, and states are counted down to −12 eV, or −17 for Ti 3d. A shell may have gaps between its marks, so its centre is a mean and needn't be a level. Weight in a distant band can pull a mark far out, and the centre too.", "Densities of states are of both spins, and are converged to about 5%, except beside narrow peaks and in dips. Those at the Fermi level are averaged over about 0.1 eV, so beside a steep edge they take in its tail.", "The rest of the states lies in shells that aren't named, such as most elements' outer s, or in no orbital, as between the atoms. Most metals' empty p shells aren't projected on, so their neighbours' counts and shares take in part of that weight.", "These states are calculated without spin–orbit coupling, which would split Au 5d.", "The remaining notes are on the crystal's structure and ground state.", "r²SCAN can give a metal moments that are too large, or that the real one lacks, and can choose the wrong order."], "values": {"filled_shells": {"Ti 3d": {"electrons_per_atom": 2.8, "centre_eV": -2.34, "lower_mark_eV": -4.9, "upper_mark_eV": -0.3}, "Rh 4d": {"electrons_per_atom": 8.3, "centre_eV": -3.4, "lower_mark_eV": -4.8, "upper_mark_eV": -1.8}, "Au 5d": {"electrons_per_atom": 9.6, "centre_eV": -5.31, "lower_mark_eV": -6.4, "upper_mark_eV": -3.6}}, "states_at_the_fermi_level_per_eV_per_atom": 0.81, "mean_states_per_eV_per_atom_in_ranges_from_the_fermi_level": {"−1.5 to 0 eV": 0.62, "−0.3 to 0 eV": 0.79, "0 to 0.3 eV": 0.9, "0 to 1.5 eV": 1.34}, "shares_at_the_fermi_level_percent": {"Ti 3d": 68, "Rh 4d": 18, "Au 5d": 1, "the rest": 13}, "states_at_the_fermi_level_per_eV_per_atom_of_its_element": {"Ti 3d": 1.1, "Rh 4d": 0.37, "Au 5d": 0.11}}, "structure": {"cell": {"a": 2.937, "b": 5.915, "c": 17.481}, "sites": [["Ti", "2m", 0, 0.2336, 0], ["Ti", "4u", 0, 0.2374, 0.3871], ["Ti", "4u", 0, 0.2627, 0.1933], ["Rh", "2s", 0.5, 0, 0.1068], ["Rh", "2s", 0.5, 0, 0.2809], ["Rh", "2t", 0.5, 0.5, 0.0884], ["Rh", "2t", 0.5, 0.5, 0.2936], ["Au", "1d", 0.5, 0, 0.5], ["Au", "1h", 0.5, 0.5, 0.5]], "relaxed_in": "r²SCAN", "starting_structure": "a calculated one from the Alexandria database"}, "ground_state": {"method": "r²SCAN", "program": "our DFT code", "energy_above_hull_meV_per_atom": 25, "magnetic_order": "antiferromagnetic"}, "notes_on_the_results": {"notes": ["Within 1.5 eV of the Fermi level the density of states, per eV and atom and averaged over about 0.1 eV, is highest (1.67) at +1.25 eV. Within 1.5 eV of the Fermi level it is lowest (0.49) at −0.85 eV.", "The remaining notes are on the crystal's structure and ground state.", "The crystal's relaxation began in space group P4/mmm with 10 atoms in the primitive cell, and didn't keep that symmetry.", "Against the structure on which the magnetic orders were first compared, the lowest one's relaxation shifts atoms by up to 0.25 Å."]}, "run_times": {"this_property": ["Our DFT code, r²SCAN single point with density of states (40 atoms, 108 k-points, 528-point k-mesh for the density of states, spin-polarised): 7.8 min on 16 vCPUs (AMD EPYC)."]}}